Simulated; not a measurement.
{"formula": "Ba2MnS3", "space_group": "Pnma", "property": "Bader charges", "method": {"name": "r²SCAN+rVV10, with Bader's analysis of the density", "program": "our DFT code", "known_error": "In our tests on over 100 crystals, our DFT code's and VASP's mean charges of an element differed by 0.01 e in the median, and by about 0.3 e at most, in perchlorates, where our DFT code's match a calculation with all the electrons."}, "notes": ["A Bader charge is not an oxidation state: in a salt it's usually smaller, and in an alloy it also counts how the atoms share the space.", "Our own script averages the atoms' charges, and gives any maximum of the density on a bond between two like atoms of a non-metal or metalloid to those atoms.", "The remaining notes are on the crystal's structure and ground state.", "Without a U, the gap in r²SCAN+rVV10 of a compound with moments on an open d shell can be several times too narrow.", "r²SCAN+rVV10 can choose the wrong magnetic order, or give one to a crystal that really has none."], "structure": {"cell": {"a": 8.795, "b": 4.296, "c": 17.054}, "sites": [["Ba", "4c", 0.0817, 0.25, 0.2131], ["Ba", "4c", 0.2414, 0.25, 0.9556], ["Mn", "4c", 0.1267, 0.25, 0.6326], ["S", "4c", -0.0054, 0.25, 0.399], ["S", "4c", 0.1805, 0.25, 0.7708], ["S", "4c", 0.3718, 0.25, 0.5722]], "relaxed_in": "r²SCAN+rVV10", "starting_structure": "a measured one from the Crystallography Open Database"}, "values": {"mean_charges_e": {"Ba": 1.47, "Mn": 1.13, "S": -1.35}, "mean_basin_volumes_Å3": {"Ba": 26.5, "Mn": 13.6, "S": 31.5}}, "ground_state": {"method": "r²SCAN+rVV10", "program": "our DFT code", "energy_above_hull_meV_per_atom": 0, "magnetic_order": "antiferromagnetic"}, "run_times": {"this_property": ["Our DFT code, r²SCAN+rVV10 single point with Bader charges (48 atoms, 36 k-points, spin-polarised): 3.1 min on 16 vCPUs (Intel Xeon)."]}}